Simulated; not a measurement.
{"fragment": "H2O", "formula": "H2O", "covered_by": "(EtCp)*, 3 in the cell, or 1.8 a nm²", "abbreviations": {"EtCp": "ethylcyclopentadienyl, C7H9"}, "face": "Ru(10-15)", "about": "Part of a network of reactions for the thermal atomic layer deposition of Ru on itself. The slab was cut from the crystal at rev-vdW-DF2's lattice (a = 2.711, c = 4.276 Å), and is 7.2 Å thick, with its lowest 50% of atoms held. It has narrow (0001) terraces, between steps of both close-packed sorts. In rev-vdW-DF2's tests of this slab with Cl, CO and an adatom, a finer k-mesh than the energies' moved an energy of adsorption by up to 0.01 eV (0.6%), a wider cell (where the site was the same) by 0.01 eV (0.6%), and more held layers by 0.13 eV (7.0%), where the percentages are of those energies' mean size.", "method": "Plane-wave PAW DFT in our DFT code. rev-vdW-DF2 made the structures and vibrations, from starts that learned potentials proposed, and r²SCAN+rVV10, optB88-vdW and RPBE are single points on those structures. optB88-vdW is close kin to rev-vdW-DF2, so their agreement shows little. RPBE has no dispersion, so it binds large fragments too weakly, to the slab and to each other. A star marks what is adsorbed. Energies are electronic, with no zero-point energy unless they say so. PET-MAD ran with D3 dispersion. The slab is Ru100, with its lowest 50 atoms held, in a cell of 1.69 nm² by 25 Å, with a dipole correction. Its k-mesh is 2×2 shifted for structures and 2×2 shifted for energies, which are extrapolated from a Gaussian smearing of 0.2 eV. Each energy had a search for lower electronic states. rev-vdW-DF2's also tested for a magnet, and the other methods have spin only where it found one. In a bond or a structure the slab's atoms are marked (s) and the layer's (l), and z is from the slab's highest atom under the layer alone. Atoms count as bonded within 1.22 times the sum of their covalent radii plus 0.1 Å, and hollows of different stacking aren't told apart. Wavenumbers are with the slab held still, so by the reduced mass the stretch of a bond to one of its atoms is too low, by up to about half where that atom is much the lighter. The layer is held still too, so the stretch of a heavy atom's bond to one of its light atoms can be several times too low. The layer's copies are spectators, and whatever the equation names is added to them. Every structure has that same count, which stay whole on the slab but are arranged anew, and its energy is taken against the layer alone, as its own search arranged it, which needn't be the lowest way. What is added can squeeze the spectators into the rest of a small cell, which can cost more than on a wide face at this coverage. Only a metal atom that is added, bare or in a complex, may bond to spectators, and not if one of its ligands is their like. Any other bond to one counts as another species, and so as another step. Whether such a layer would form, or last at a process's temperature, isn't tested here.", "the_layer_alone_in_rev-vdW-DF2": {"copies_by_their_bonds": {"C to 1 Ru (×4)": 2, "C to 1 Ru (×5)": 1}}, "known_errors": ["Against 9 binding energies of H, O and small molecules on Ru, Rh and Ir, derived from measurements, the mean absolute error was 0.33 eV (29% of the mean size) in rev-vdW-DF2, 0.49 (43%) in r²SCAN+rVV10, 0.33 (29%) in optB88-vdW and 0.29 (25%) in RPBE. In rev-vdW-DF2, all of them were too strong. RPBE's error is mostly that of NH₃ and two alkanes, which it binds too weakly or not at all. In rev-vdW-DF2, 7 differences between them of over 0.2 eV (0.61 on average) were 25% off, and 100% had the right sign. So rev-vdW-DF2 missed our pass mark (0.2 eV and 25%, with differences under 50% off and 85% right in sign). Trends between faces are barely tested. No measured case had a halogen, a precursor or a large ligand, or was on Mo or a compound.", "That check is of clean faces. Among spectators only two values were checked, water's binding among O on Ru and CO's barrier to burning among O on Rh (with 0.44 of a layer, against the measured 0.5), and the mean absolute error was 0.18 eV (20% of the mean size) in rev-vdW-DF2, 0.33 (37%) in r²SCAN+rVV10, 0.18 (21%) in optB88-vdW and 0.27 (30%) in RPBE. These are too few for a pass.", "A lower arrangement may exist. A fragment that is no step's reactant has seldom had such a start.", "Of 161 random states and tops on covered faces, a search twice as long from another seed found one lower by over 0.1 eV for 29 (18%), by 1.12 eV at most, and only a higher one for 25. It found one for 1 of the 2 that had none.", "In 14 random cases with no spin in the narrower cells, VASP's r²SCAN+rVV10 gave the saddles' heights over their two ends within 0.008 eV of this program's on average (1.0% of their mean size), and 0.04 eV at worst."], "search": "The learned potential PET-MAD relaxed 66 starts, and then 32 changes to the lowest. Another learned potential relaxed the lowest again. DFT relaxed 4 of the proposed structures.", "reaction": "H2O(g) → H2O*", "its_energy_eV": {"covered": {"rev-vdW-DF2": -0.71, "r²SCAN+rVV10": -0.85, "optB88-vdW": -0.74, "RPBE": -0.06, "range": "0.79 eV, 134% of their mean size (0.14 eV without RPBE)", "signs": "agree"}, "clean": {"rev-vdW-DF2": -0.84, "r²SCAN+rVV10": -1.0, "optB88-vdW": -0.83, "RPBE": -0.41}}, "rise_from_the_clean_face_eV": {"rev-vdW-DF2": 0.13, "r²SCAN+rVV10": 0.15, "optB88-vdW": 0.09, "RPBE": 0.34, "range": "0.25 eV, 141% of their mean size (0.06 eV without RPBE)", "signs": "agree"}, "in_rev-vdW-DF2": {"bonded": "O to 1 Ru", "bonded_on_the_clean_face": "O to 1 Ru", "bonds_to_the_slab_Å": {"O1–Ru(s)": [2.31]}, "own_bonds_Å": {"O1–H2": 0.99, "O1–H3": 0.98}, "bader_charge_e": -0.03, "bader_charges_e": {"O1": -1.12, "H2": 0.54, "H3": 0.56}, "work_function_eV": {"the_layer_alone": 3.8, "with_it": 3.8}, "wavenumbers_cm-1": "103 114 182 217 537 625 1517 3271 3497", "to_the_nearest_spectators_Å": ["H3–H(l) 2.26", "H2–H(l) 2.39", "O1–H(l) 2.82"], "structure_Å": "O1 0.00 0.00 1.70; H2 -0.14 -0.82 1.16; H3 -0.82 0.51 1.53; Ru(s) 1.32 0.86 0.00; H(l) -2.66 1.82 1.73; H(l) -1.62 -2.39 2.18; H(l) 2.64 -0.64 2.45"}, "notes": ["Some of the clean face's values are from a cell of another width."], "run_times": ["a search for a fragment's layers with the learned potential PET-MAD (260 atoms): 8,901 s on 16 vCPUs (AMD EPYC).", "anneals by molecular dynamics, and relaxations with a learned potential, and not DFT (148 atoms): 145 s on one shared H100.", "relaxations with a learned potential, and not DFT, 2 runs (148 to 151 atoms): 2 s each on one shared H100.", "rev-vdW-DF2 relaxation of a slab in our DFT code, 8 runs (148 to 151 atoms): 308 to 940 s each on 16 vCPUs (AMD EPYC, Intel Xeon).", "rev-vdW-DF2 single point on a slab in our DFT code, with a search for lower electronic states, 4 runs (148 to 151 atoms): 83 to 1,580 s each on 16 vCPUs (AMD EPYC, Intel Xeon).", "a search for a fragment's poses with the learned potential PET-MAD (103 atoms): 220 s on 16 vCPUs (Intel Xeon).", "a search for a fragment's poses among spectators with the learned potential PET-MAD (151 atoms): 1,067 s on 16 vCPUs (Intel Xeon).", "r²SCAN+rVV10 single point on a slab in our DFT code, with a search for lower electronic states, 2 runs (148 to 151 atoms): 333 to 759 s each on 16 vCPUs (AMD EPYC, Intel Xeon).", "optB88-vdW single point on a slab in our DFT code, with a search for lower electronic states, 2 runs (148 to 151 atoms): 168 to 184 s each on 16 vCPUs (Intel Xeon).", "RPBE single point on a slab in our DFT code, with a search for lower electronic states, 2 runs (148 to 151 atoms): 137 to 281 s each on 16 vCPUs (Intel Xeon).", "rev-vdW-DF2 force constants of an adsorbate by finite differences in our DFT code (151 atoms): 727 s on 16 vCPUs (AMD EPYC)."]}